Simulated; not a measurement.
{"formula": "TlCuPaTe4", "space_group": "P2_1/m", "property": "band gap", "method": {"name": "HSE06, without phonons or spin–orbit coupling, but for the values that name the coupling", "program": "dft", "known_error": "In our tests HSE06 closed several narrow gaps, of up to 0.3 eV, and an optical one of 0.75 eV. A zero can also be false where the real crystal has a lower symmetry."}, "notes": ["The calculation keeps the crystal's symmetry, so it could miss a gap that needs orbitals or charges to order, or atoms to pair.", "The remaining notes are on the crystal's structure and ground state.", "Few compounds of Pa have been made, so a missing competing phase is likelier than usual.", "DFT can miss strong correlation in the 5f bands of protactinium, so the real states at the Fermi level may be quite different."], "values": {"band_gap_eV": 0.0, "band_gap_with_spin_orbit_eV": 0.0}, "structure": {"cell": {"a": 7.354, "b": 6.255, "c": 9.569, "beta": 108.9}, "sites": [["Tl", "2e", 0.2379, 0.25, 0.0529], ["Cu", "2e", 0.7262, 0.25, 0.6706], ["Pa", "2e", 0.2731, 0.25, 0.5636], ["Te", "2e", 0.5629, 0.25, 0.8657], ["Te", "2e", 0.5638, 0.25, 0.3946], ["Te", "4f", 0.0174, 0.5056, 0.712]], "relaxed_in": "r²SCAN+rVV10", "starting_structure": "a calculated one from the Alexandria database"}, "ground_state": {"method": "r²SCAN+rVV10", "program": "dft", "energy_above_hull_meV_per_atom": 0, "band_gap_eV": 0.0, "band_gap_with_spin_orbit_eV": 0.0, "magnetic_order": "none"}, "notes_on_the_results": {"notes": ["When HSE06 is made self-consistent with spin–orbit coupling, there is still no gap.", "The remaining notes are on the crystal's structure and ground state.", "Spin–orbit coupling takes the ground state's density of states at the Fermi level from 0.19 to 0.29 per eV per atom."]}, "run_times": {"this_property": ["HSE06 single point with band energies (14 atoms, 36 k-points, bands at 9 k-points): 3.7 min on 32 vCPUs (Intel Xeon).", "HSE06 single point (14 atoms, 36 k-points): 2.0 min on 32 vCPUs (Intel Xeon).", "r²SCAN+SOC single point with band energies (14 atoms, 72 k-points, with a search for the band edges over many further k-points): 44 s on 16 vCPUs (Intel Xeon).", "HSE06+SOC single point with band energies (14 atoms, 36 k-points, bands at 4 k-points): 4.8 h on 16 vCPUs (Intel Xeon).", "r²SCAN single point (14 atoms, 24 k-points): 15 s on 4 vCPUs (Intel Xeon).", "r²SCAN single point (14 atoms, 200 k-points): 21 s on 16 vCPUs (Intel Xeon).", "r²SCAN single point with band energies (14 atoms, 120 k-points, bands at 180 k-points): 35 s on 16 vCPUs (Intel Xeon).", "Together these used 81 vCPU-hours."]}}